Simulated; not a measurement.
{"formula": "C20H28N4NiO14", "space_group": "P-1", "property": "band gap", "method": {"name": "HSE06, without phonons or spin–orbit coupling", "program": "dft", "known_error": "In our tests on 44 magnetic insulators of 3d metals, HSE06 missed the measured gap, mostly an edge of absorption, by 0.7 eV on average, and was usually too wide."}, "notes": ["Excitations within a partly filled d shell can absorb light far below this gap.", "Coordinates of k are in the reciprocal axes of the conventional cell.", "The remaining notes are on the crystal's structure and ground state.", "r²SCAN+rVV10 can choose the wrong magnetic order, or give one to a crystal that really has none."], "caution": "The crystal's structure or ground state is in some doubt; see the notes after the results.", "structure": {"cell": {"a": 7.003, "b": 9.157, "c": 10.55, "alpha": 114.84, "beta": 106.99, "gamma": 93.77}, "sites": [["N", "2i", 0.1223, 0.5096, 0.2277], ["N", "2i", 0.2655, 1.0039, 0.5168], ["H", "2i", 0.0625, 0.9101, 0.7702], ["H", "2i", 0.0653, 0.4629, 0.3895], ["H", "2i", 0.1057, 0.3868, 0.159], ["H", "2i", 0.1423, 0.7604, 0.5719], ["H", "2i", 0.1645, 0.1944, 0.2933], ["H", "2i", 0.185, 0.5714, 0.074], ["H", "2i", 0.2636, 0.0435, 0.6224], ["H", "2i", 0.2619, 0.8705, 0.2366], ["H", "2i", 0.2415, 0.3449, 0.746], ["H", "2i", 0.3202, 0.0853, 0.4869], ["H", "2i", 0.3238, 0.8775, 0.9841], ["H", "2i", 0.3932, 0.0482, 0.1203], ["H", "2i", 0.3906, 0.3598, 0.5244], ["H", "2i", 0.4824, 0.3074, 0.4007], ["Ni", "1a", 0, 0, 0], ["C", "2i", 0.1073, 0.5601, 0.3638], ["C", "2i", 0.147, 0.7237, 0.4612], ["C", "2i", 0.1763, 0.621, 0.1844], ["C", "2i", 0.2114, 0.8438, 0.4216], ["C", "2i", 0.2195, 0.786, 0.2762], ["C", "2i", 0.2383, 0.1914, 0.9108], ["C", "2i", 0.3565, 0.4127, 0.857], ["C", "2i", 0.3839, 0.3465, 0.9564], ["C", "2i", 0.4298, 0.6407, 0.7932], ["C", "2i", 0.4695, 0.5667, 0.8993], ["O", "2i", 0.0286, 0.1638, 0.2143], ["O", "2i", 0.1447, 0.1993, 0.9992], ["O", "2i", 0.2117, 0.0693, 0.7888], ["O", "2i", 0.2843, 0.948, 0.0692], ["O", "2i", 0.3877, 0.2624, 0.4345], ["O", "2i", 0.4069, 0.5509, 0.6591], ["O", "2i", 0.4204, 0.7905, 0.846]], "relaxed_in": "r²SCAN+rVV10", "starting_structure": "a measured one from the Crystallography Open Database"}, "values": {"band_gap_eV": 4.25, "gap_type": "direct", "valence_top_at": "zone-boundary point k = (0.5, 0.5, −0.5)", "conduction_bottom_at": "zone-boundary point k = (0.5, 0.5, −0.5)", "least_direct_gap_eV": 4.25}, "ground_state": {"method": "r²SCAN+rVV10", "program": "dft", "energy_above_hull_meV_per_atom": 121, "band_gap_eV": 2.75, "magnetic_order": "ferromagnetic", "kind_of_order_is_decided_in_this_method": false}, "notes_on_the_results": {"notes": ["Both edges belong to the majority spin.", "The conduction bands are as low at the zone-boundary point k = (0.5, 0, 0), to within 0.01 eV.", "The remaining notes are on the crystal's structure and ground state.", "Its volume ends 5% smaller than in the measured structure from which it began. The calculation leaves out thermal and zero-point expansion.", "The magnetic order is undecided, since the lowest states are too close to rank with confidence. The spins lie 7.0 Å or more apart and hardly couple, so they would be paramagnetic at all but the lowest temperatures.", "The gap depends on the order: in r²SCAN+rVV10 and on the same k-points, another state, with opposed spins and no net moment, has a gap that is 0.08 eV wider."]}, "run_times": {"this_property": ["HSE06 single point with band energies (67 atoms, 12 k-points, bands at 5 k-points, spin-polarised): 75 s on 32 vCPUs (AMD EPYC)."]}}